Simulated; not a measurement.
{"formula": "Na3MnNp3S8", "space_group": "R-3m", "property": "magnetic ground state among collinear orders", "method": {"name": "r²SCAN", "program": "dft", "known_error": "On compounds of Ce, Yb and the actinides in our tests, it told rightly whether a magnet has a net moment or is an antiferromagnet in 29 of 41, and gave moments to 30 of 43 that have no magnetic order."}, "notes": ["The moments are spins alone, and a site's is that within a sphere whose radius is about 0.4 of its atom's shortest bond.", "A label such as S1 counts that element's sites, in the structure's order.", "The values with spin–orbit coupling rest on a further run, with no atom moved and the spins started along c. All the others leave it out. A small change in an actinide's spin doesn't show that the coupling matters little.", "The polarisation is averaged over about 0.1 eV.", "A partly filled 5f shell has several states in r²SCAN, and a calculation can end in one that is up to 0.1 eV per atom above the lowest, with another gap and another ranking of the magnetic orders.", "The moments on neptunium are the spins alone, without the orbital moment, which opposes the spin and is usually as large or larger. The real moments on neptunium, and their order, may be quite different, or they may vanish.", "Without a U, r²SCAN can turn an insulating sulfide or selenide with moments into a metal, as r²SCAN did GaV₄S₈ in our tests, though most such metals had no gap in HSE06 either.", "r²SCAN can give a metal moments that are too large, or that the real one lacks, and can choose the wrong order."], "caution": "Some of these results are doubtful; see the notes after them.", "values": {"magnetic_order": "ferromagnetic", "kind_of_order_is_decided_in_this_method": false, "net_moment_μB_per_formula_unit": 15.0, "magnetisation_T": 0.49, "site_moments_μB": {"Mn": 4.37, "Np": 3.24, "S1": -0.04, "S2": -0.04}, "spin_polarisation_at_fermi_level_percent": 100, "whole_band_gap_of_the_insulating_spin_eV": 3.01, "with_spin_orbit": {"sizes_of_spin_moments_μB": {"Mn": 4.39, "Np": 3.06}, "net_spin_moment_μB_per_formula_unit": 14.58}, "without_it_on_the_same_k_points": {"sizes_of_spin_moments_μB": {"Mn": 4.37, "Np": 3.24}, "net_spin_moment_μB_per_formula_unit": 15.0}, "list_of_orders": [{"order": "parallel spins", "energy_meV_per_magnetic_atom": 0}, {"order": "Mn opposed to Np (spins opposed in all of the Mn–Np pairs at 3.96 Å and all at 7.01 Å)", "energy_meV_per_magnetic_atom": 2.0}, {"order": "spins opposed in all of the Mn–Np pairs at 3.96 Å and none at 7.01 Å", "energy_meV_per_magnetic_atom": 2.1}, {"order": "spins opposed in none of the Mn–Np pairs at 3.96 Å and all at 7.01 Å", "energy_meV_per_magnetic_atom": 2.4}]}, "structure": {"cell": {"a": 7.921, "c": 19.888}, "sites": [["Na", "9d", 0.5, 0, 0.5], ["Mn", "3a", 0, 0, 0], ["Np", "9e", 0.5, 0, 0], ["S", "6c", 0, 0, 0.255], ["S", "18h", 0.1625, 0.8375, 0.0724]], "relaxed_in": "r²SCAN", "starting_structure": "a calculated one from the Alexandria database"}, "ground_state": {"method": "r²SCAN", "program": "dft", "energy_above_hull_meV_per_atom": 63}, "notes_on_the_results": {"notes": ["By their coarse meshes of k-points, the list's energies can be several meV off.", "The magnetic order is undecided, since the lowest states are too close to rank with confidence. One of them has opposed spins and no net moment, and the values are for another.", "This is the lowest state found from ten collinear starts. The list's distances and energies, per Mn or Np atom, are from rougher runs with fewer k-points, on the structure relaxed from parallel spins. With the two compared states relaxed and with the full k-points, the best other state (spins opposed in 2/3 of the pairs at 3.96 Å and 1/3 at 7.01 Å) lies 0.4 meV per Mn or Np atom higher. The list leaves out further states, from +10.7 up.", "It is a half-metal, with its gap in the minority spin. r²SCAN puts the filled 5f levels of neptunium too high and the empty ones too low, which can close a gap, and then makes its magnetic order and spin polarisation unreliable."]}}